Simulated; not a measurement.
{"formula": "Cu2CdSiS4", "space_group": "Pmn2_1", "property": "point defect", "of": {"defect": "Ni on Cu's site"}, "method": {"name": "DD-RSH-CAM supercell at one k-point, with the atoms held where r²SCAN left them after a search in PBEsol, and corrected for its size", "program": "VASP 6.6.1, with our DFT code for the band gap and the permittivities, and pydefect 0.10.1 for the correction", "known_error": "Only four levels of V to Ni in semiconductors were checked, which were 0.5 eV from measured ones on average and up to 1.2."}, "notes": ["Charges from +3 to −1 were calculated, in a supercell of 64 atoms whose images lie 11.8 Å apart. There, at one mean-value k-point, away from Γ, VASP relaxed 21 defect structures with PBEsol, and then, with r²SCAN, the best at each charge that the defect held. A relaxation stops, often at its first step in the second functional, once it is predicted to gain under 4 meV more in the first or 8 meV in the second, and that gain is counted. One that runs out of steps may have up to 50 meV left. The size correction (after Kumagai and Oba) uses a static permittivity of 8.5 to 9.7 by axis.", "Where Ni has a partly filled d or f shell, its levels are less sure, since its structures and spins are r²SCAN's, and a hybrid too can misplace such a shell.", "Only the nearest neighbours are listed, so longer bonds may be left out.", "The remaining notes are on the crystal's structure and ground state.", "r²SCAN puts Cu's and Ag's filled d levels too high, so such a compound's gap is typically 0.6 to 1.1 eV too narrow, and can close."], "values": {"host_band_gap_eV": 3.0, "stable_charges": [1, 0], "transition_levels": [{"charges": "+1/0", "above_valence_band_eV": 1.99, "below_conduction_band_eV": 1.01}]}, "structure": {"cell": {"a": 7.611, "b": 6.44, "c": 6.239}, "sites": [["Cu", "4b", 0.2484, 0.1752, 0], ["Cd", "2a", 0, 0.3468, 0.4969], ["Si", "2a", 0, 0.6809, 0.9934], ["S", "2a", 0, 0.359, 0.9042], ["S", "2a", 0, 0.7086, 0.3361], ["S", "4b", 0.2238, 0.8405, 0.8653]], "relaxed_in": "r²SCAN", "starting_structure": "a calculated one from the Materials Project"}, "ground_state": {"method": "r²SCAN", "program": "our DFT code", "energy_above_hull_meV_per_atom": 0, "magnetic_order": "none"}, "notes_on_the_results": {"notes": ["VASP then ran DD-RSH-CAM on three of the defect's structures and on the perfect cell, with the atoms held. Those are the states that were stable in r²SCAN or might become so, and the hybrid hasn't tested any other charge. The valence-band top is the perfect cell's highest level, moved by r²SCAN's step from its k-point to the true top, and the gap of 3.0 eV is DD-RSH-CAM's by our DFT code. DD-RSH-CAM's share of exact exchange falls from 100% at short range to 15% at long range, which is the inverse of the crystal's electronic permittivity, and is half way between at 0.4 Å. In our tests DD-RSH-CAM gives Cu₂O its measured gap, but makes those of CuCl, CuBr and CuI 0.5 to 0.8 eV too wide.", "As the Fermi level rises through the gap, the defect's charge goes from +1 to 0. (+1/0) lies 1.99 eV above the valence-band top and 1.01 eV below the conduction-band bottom. No negative state was found to be stable in the gap.", "Counting from the valence-band top, the study from r²SCAN's energies, in HSE06's gap of 2.3 eV, has (+1/0) at 0.82 eV; (0/−1) at 1.99 eV. That puts (+1/0) 1.51 eV and (0/−1) 0.34 eV below HSE06's conduction-band bottom.", "At a charge of +1, with two unpaired electrons and 95% of the atoms' spin on one Ni, it has 4 S at 2.29 Å, where Cu had 4 S at 2.29 to 2.32 Å. At a charge of 0, with one unpaired electron and 98% of the atoms' spin on one Ni, it has 4 S at 2.26 to 2.29 Å, where Cu had 4 S at 2.29 to 2.32 Å."]}, "run_times": {"this_property": ["Our DFT code, r²SCAN DFPT permittivity and Born charges with their ground state (16 atoms, 72 k-points, 72-point k-mesh for the density and further k-points of its own for the field's response): 91 s on 16 vCPUs (AMD EPYC).", "Our DFT code, RPA@r²SCAN dielectric matrix at one q-point with its ground state (16 atoms, 2 k-points, 1,276 empty bands, 150 eV screening cutoff): 29 s on 16 vCPUs (AMD EPYC).", "Our DFT code, DD-RSH-CAM single point (16 atoms, 54 k-points): 1.8 min on 16 vCPUs (AMD EPYC).", "Our DFT code, DD-RSH-CAM's screened stand-in single point with band energies (16 atoms, 54 k-points, bands at 1 k-point): 2.4 min on 16 vCPUs (AMD EPYC).", "Our DFT code, r²SCAN single point (16 atoms, 36 k-points): 34 s on 4 vCPUs (Intel Xeon).", "Our DFT code, HSE06 single point with band energies (16 atoms, 54 k-points, bands at 1 k-point): 2.4 min on 16 vCPUs (Intel Xeon).", "Our DFT code, r²SCAN single point with band energies (16 atoms, 64 k-points, bands at 4 k-points): 17 s on 4 vCPUs (AMD EPYC).", "Our DFT code, r²SCAN DFPT Γ-point phonons, permittivity and Born charges with their ground state (16 atoms, 72 k-points, 72-point k-mesh for the density and further k-points of its own for the field's response): 86 s on 16 vCPUs (AMD EPYC).", "pydefect, finite-size charge corrections, 23 runs: 2 to 3 s each on 4 vCPUs (AMD EPYC), summing to 54 s.", "Its runs, timed or not, include those on the perfect crystal, and the semilocal search for the defect's structures."]}}